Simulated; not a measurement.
{"formula": "SrCaFe(PO4)2", "space_group": "P-1", "property": "effective masses", "method": {"name": "r²SCAN+U without spin–orbit coupling or phonons, as the bare bands' conductivity masses, averaged over each edge's carriers at 300 K", "program": "The DFT code and BoltzTraP2 26.3.1"}, "notes": ["A carrier's mass is the harmonic mean over directions.", "The distance to the next band is the least at one k-point, among the states within 0.1 eV of the edge.", "The moments are held in their order, which a real crystal may have lost at 300 K. Another order, even of nearly the same energy, can halve or double a heavy mass.", "Values are capped at 50 mₑ. A heavier mass is only rough, and the interpolation's noise can make it far too light.", "These masses can depend strongly on the U, and with the same U two codes differed by a quarter in one of our tests. Real carriers in such a crystal may hop as small polarons, which are left out.", "The remaining notes are on the crystal's structure and ground state.", "In our tests on oxides, the gap in r²SCAN with a U missed measured ones by 0.5 eV on average, and was about as often too wide as too narrow.", "r²SCAN+U can choose the wrong magnetic order, or give one to a crystal that really has none."], "caution": "Some of these results are doubtful; see the notes after them.", "structure": {"cell": {"a": 5.628, "b": 6.863, "c": 9.485, "alpha": 109.29, "beta": 101.3, "gamma": 98.47}, "sites": [["Sr", "2i", 0.2336, 0.1928, 0.438], ["Ca", "2i", 0.4858, 0.5826, 0.8378], ["Fe", "2i", 0.1296, 0.8405, 0.0582], ["P", "2i", 0.1164, 0.5843, 0.2813], ["P", "2i", 0.3398, 0.0362, 0.797], ["O", "2i", 0.079, 0.4166, 0.1155], ["O", "2i", 0.1104, 0.4573, 0.658], ["O", "2i", 0.128, 0.963, 0.865], ["O", "2i", 0.1589, 0.8035, 0.2702], ["O", "2i", 0.2384, 0.001, 0.628], ["O", "2i", 0.353, 0.5547, 0.3785], ["O", "2i", 0.4534, 0.0906, 0.1864], ["O", "2i", 0.4706, 0.271, 0.8999]], "relaxed_in": "r²SCAN+U (U = 2.5 eV on Fe)", "starting_structure": "a calculated one from the Materials Project"}, "values": {"electron_mass_mₑ": 29, "electron_masses_by_direction_mₑ": {"at 20° from [1−10]": 22, "at 4° from c": 31, "at 23° from the normal to the ac plane": 39}, "electron_density_of_states_mass_mₑ": 7.9, "effective_density_of_conduction_states_at_300_K_per_cm3": 5.6e+20, "distance_to_the_next_conduction_band_of_its_spin_eV": 0.0, "hole_mass_mₑ": "over 50", "hole_masses_by_direction_mₑ": {"at 19° from [101]": "over 50", "at 6° from [1−1−1]": "over 50", "at 7° from [110]": "over 50"}, "hole_density_of_states_mass_mₑ": 23, "effective_density_of_valence_states_at_300_K_per_cm3": 2.7e+21, "distance_to_the_next_valence_band_of_its_spin_eV": 0.35}, "ground_state": {"method": "r²SCAN+U", "program": "dft", "energy_above_hull_meV_per_atom": 15, "magnetic_order": "antiferromagnetic"}, "notes_on_the_results": {"notes": ["Holes: 2600 mₑ at 19° from [101], 4000 at 6° from [1−1−1] and 9000 at 7° from [110], with a harmonic mean of 4000. Their density-of-states mass, with all bands and valleys, is 22.9 mₑ. At the edge's own wavevector, the next band of its spin lies 0.36 eV lower. Among the states within 0.1 eV of the edge, that vertical distance falls to about 0.35 eV.", "The magnetic cell is twice as large as the crystal's primitive cell. That folds the bands, so the next band can be the same one, brought from another wavevector.", "The remaining notes are on the crystal's structure and ground state.", "The lowest calculated mixture of competing phases rests on the fitted energy of Fe, with which that metal's compounds are usually off by 0.1 eV for each of its atoms, and seldom by over 0.3. Alloys and other metal-rich compounds of Fe are left out in r²SCAN+U, and one of them might lower the mixture."], "on_the_method": {"known_error": "We have no test on magnets or on bands as narrow as its electrons' and holes', whose masses depend strongly on the functional and the U, and whose real carriers often hop as small polarons."}}, "run_times": {"this_property": ["r²SCAN+U single point with band energies, 4 runs (52 atoms, 80 k-points, spin-polarised): from 1.8 min (bands at 42 k-points) to 5.6 min (bands at 320 k-points) on 16 vCPUs (AMD EPYC), summing to 14 min.", "BoltzTraP2, band interpolation and Boltzmann transport (52 atoms, 12 bands, 56 irreducible k-points): 4 s on 4 vCPUs (AMD EPYC).", "Together these used 3.7 vCPU-hours."]}}